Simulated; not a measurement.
{"material": "amorphous SiO₂/largely crystalline HfO₂ with an oxide layer of 50% Ge and 50% Ti", "family": "dipole layers between amorphous silica and largely crystalline hafnia", "design": {"dopant": "Ge", "codopant": "Ti", "share": 50}, "added_cations_1e14_per_cm2": {"Ge": 3.63, "Ti": 3.63}, "method": "Learned potentials made this structure. NEP89 quenched the two films, and PET-MAD relaxed them, and then, with every mass set to 25 u, melted the middle of the stack at 5000 K, held it at 3200 K for 4.5 ps, cooled it to 1400 K in 9 ps and then to 100 K, and relaxed it. r²SCAN at 500 eV (PAW, Γ point, dipole correction) then relaxed it for up to 12 steps, towards 0.12 eV/Å. Atoms tagged 0 stayed where the potentials put them, and those tagged 2 moved as one body. The undoped stacks' and crystalline oxides' values were calculated beforehand in the DFT code, with the same PAW files. A threshold shift is the vacuum step of a blank, which is the same stack with a layer of HfO₂, less this stack's.", "check_against_measurements": "This method missed its check: for six elements, differences between mean shifts were 0.32 V off, where 0.25 was allowed and predicting no change gives 0.44. That supports a large change's direction, and not its size. The other quantities are unchecked. No measured shift was compared for Ge. Measured with Ti alone, in other stacks: about +0.25 V for 1 nm of its oxide (Maeng et al., Applied Physics Letters 96, 082905, 2010).", "limits": "There is no silicon channel, gate metal or fixed charge, and the layer was put at the interface by hand. The potentials have no explicit long-range electrostatics. PET-MAD's energies favour large dipoles more than r²SCAN's do, so it probably exaggerates differences between layers. The slab's free faces can set its gap. The melt's height is fixed by an assumed volume for each oxide, which the added thickness mostly repeats.", "note": "This is one small glass. Its step scatters from glass to glass by 0.6 to 1.2 V, depending on the layer, so only the mean of many is a prediction. A state's shares are as the DFT code divides it among the atoms, and another division would give other shares.", "zero_of_the_shifts": "The blank only adds HfO₂ to HfO₂, which should shift nothing, yet its vacuum step lies 0.26 ± 0.05 V from that of the stack with no layer, for an unknown cause. So the zero of these shifts is unsure by about that much, and those from the blank were mostly more negative than the measured ones. This layer's mean shift is negative from the blank and positive from the stack with no layer, so the calculation doesn't show which way it moves a threshold.", "threshold_shift_of_all_cells_V": {"mean": -0.12, "standard_error": 0.07, "cells": 124, "mean_from_the_stack_with_no_layer": 0.134}, "r2SCAN": {"vacuum_step_hafnia_less_silica_eV": -1.303, "slab_gap_eV": 3.306, "highest_filled_state_shares": {"O": 0.95, "Si": 0.0, "Hf": 0.03, "Ti": 0.01, "Ge": 0.01}, "lowest_empty_state_shares": {"O": 0.23, "Si": 0.01, "Hf": 0.02, "Ti": 0.74, "Ge": 0.0}, "threshold_shift_V": -0.473, "largest_force_left_eV_per_angstrom": 0.041, "dopants": {"Ge": {"effective_coordination_number": 4.14, "oxygen_bond_angstrom": 1.769, "share_of_its_oxygens_on_Si": 0.33, "share_of_its_oxygens_on_Hf": 0.53}, "Ti": {"effective_coordination_number": 4.22, "oxygen_bond_angstrom": 1.848, "share_of_its_oxygens_on_Si": 0.61, "share_of_its_oxygens_on_Hf": 0.33}}, "Si_O_Si_bridges": 38, "oxygens_on_one_Si": 20, "O_O_bonds": 0}, "structure_from_the_learned_potentials": {"cell_angstrom": [10.5, 10.5, 29.0], "elements": "O O Si O Si Si Si O O O O Si O O O O O O O Si O Si O Si O Si Si O O Si O Si O O O O O Si O O Si O Si Si O O Si O O O O Si Si O O O Si O Si O O O O O O O O Si O Si Si O O O O O Hf O O Hf Hf Hf O O Hf O O O O O Hf O O Hf Hf Hf Hf O O O O O Hf O Hf O O O Hf O O O O O O O Hf Hf Hf Hf Hf O Hf Hf O O O O O O Hf O O Hf O O O Hf O O Hf O O O O O O O Ti Ti O O O O Ti O Ti O Ge O Ge Ge O O Ge O O O", "tags": "101011100100100101101010100100100100001110111010000001001110011101100010112121111111211222211212121111211221211222221111112121111111211112211111111111111111111111111111", "positions_angstrom": [[7.398, 2.66, 10.294], [4.858, 1.587, 7.49], [4.997, 6.922, 9.355], [4.294, 5.002, 6.569], [10.355, 9.486, 10.485], [2.432, 0.439, 10.994], [5.582, 5.997, 15.667], [9.667, 4.363, 5.973], [8.791, 8.791, 8.117], [3.33, 1.183, 9.833], [9.619, 6.216, 7.637], [8.195, 3.984, 6.594], [4.113, 6.356, 10.565], [8.882, 0.385, 5.022], [7.023, 5.058, 6.238], [1.391, 9.924, 10.287], [2.601, 3.229, 5.757], [1.979, 6.351, 12.92], [9.908, 9.471, 12.047], [2.325, 1.642, 5.858], [5.563, 3.73, 13.582], [7.65, 1.052, 5.868], [5.719, 0.734, 17.981], [9.894, 7.629, 8.373], [5.542, 8.868, 12.593], [5.708, 5.776, 6.826], [1.197, 8.036, 6.097], [1.571, 1.418, 11.94], [0.794, 8.129, 7.695], [0.125, 5.529, 6.543], [6.823, 10.34, 10.902], [8.999, 10.402, 8.122], [2.305, 1.253, 7.461], [8.246, 1.149, 17.673], [0.942, 1.291, 5.115], [7.701, 0.554, 7.42], [5.988, 5.991, 8.413], [3.509, 1.893, 8.368], [7.821, 7.928, 11.677], [1.262, 5.089, 10.426], [4.286, 3.095, 12.83], [0.524, 9.231, 5.245], [6.54, 8.802, 11.231], [4.174, 9.656, 13.294], [3.296, 9.98, 12.02], [8.339, 3.732, 8.191], [0.774, 6.548, 13.998], [3.242, 3.494, 8.377], [4.696, 9.592, 6.934], [5.389, 7.23, 6.164], [7.774, 2.646, 5.815], [4.857, 0.524, 6.233], [4.173, 8.086, 6.842], [9.064, 4.78, 10.713], [3.883, 7.493, 8.335], [3.593, 0.827, 5.249], [8.658, 3.49, 9.741], [4.894, 0.344, 14.123], [0.078, 4.121, 10.97], [1.544, 5.079, 7.203], [6.196, 0.616, 5.334], [9.923, 7.115, 13.239], [3.053, 2.723, 13.836], [10.189, 7.92, 9.962], [0.556, 6.672, 5.476], [9.419, 0.084, 9.684], [4.922, 1.936, 11.867], [10.387, 0.167, 5.602], [2.803, 8.039, 5.981], [2.924, 4.26, 6.972], [8.992, 8.33, 12.749], [10.269, 0.291, 7.212], [7.586, 2.995, 19.512], [8.748, 1.002, 21.128], [6.259, 4.458, 22.154], [2.637, 6.073, 17.339], [1.984, 6.204, 23.131], [5.292, 6.282, 20.351], [7.528, 1.79, 13.033], [1.918, 6.089, 19.213], [4.414, 0.548, 16.158], [6.565, 2.556, 17.735], [2.957, 0.999, 19.453], [8.641, 7.878, 21.135], [9.67, 0.955, 22.909], [10.306, 2.406, 19.387], [2.742, 2.769, 21.256], [6.258, 0.957, 22.162], [8.456, 2.705, 23.256], [3.314, 7.956, 23.093], [7.147, 6.21, 21.536], [9.242, 9.292, 17.584], [6.951, 5.593, 16.456], [1.985, 9.701, 23.135], [4.15, 8.012, 21.23], [7.148, 2.706, 21.536], [1.808, 2.744, 19.203], [8.454, 6.199, 23.251], [7.826, 5.976, 19.484], [7.107, 7.955, 18.202], [6.14, 9.54, 15.943], [10.392, 6.46, 18.903], [9.671, 4.456, 22.896], [3.609, 9.526, 17.334], [9.04, 5.222, 15.772], [3.31, 0.953, 23.082], [0.233, 2.697, 22.193], [2.99, 7.894, 19.456], [7.148, 9.707, 21.539], [8.658, 4.471, 21.226], [2.828, 6.156, 21.254], [8.453, 9.701, 23.262], [0.232, 6.203, 22.195], [0.232, 9.701, 22.204], [6.257, 7.957, 22.163], [0.945, 4.45, 23.969], [4.198, 4.387, 21.218], [4.193, 0.938, 21.221], [7.181, 9.906, 17.618], [9.39, 4.311, 19.303], [6.108, 6.224, 18.392], [5.49, 4.322, 18.111], [9.67, 7.956, 22.905], [9.018, 7.875, 19.118], [3.312, 4.457, 23.081], [0.859, 4.467, 19.895], [6.808, 2.32, 15.761], [2.741, 9.673, 21.245], [9.022, 4.114, 17.372], [0.202, 9.453, 19.613], [3.016, 7.855, 16.319], [5.192, 9.694, 20.652], [0.944, 0.956, 23.978], [9.543, 0.588, 19.114], [8.076, 8.895, 13.993], [4.399, 2.457, 16.805], [3.558, 4.122, 11.82], [1.984, 2.702, 23.129], [0.943, 7.95, 23.976], [7.855, 9.812, 19.622], [2.115, 9.694, 18.955], [4.971, 7.084, 16.79], [3.28, 4.409, 19.278], [5.18, 2.667, 20.69], [0.334, 5.278, 14.868], [2.03, 3.366, 17.338], [6.109, 6.824, 14.379], [9.304, 7.175, 16.223], [6.349, 8.608, 14.399], [2.698, 5.602, 11.417], [10.387, 10.006, 15.335], [5.883, 8.113, 9.957], [0.445, 2.081, 14.76], [1.282, 7.702, 15.063], [3.668, 4.14, 17.175], [1.319, 8.485, 17.377], [6.654, 1.542, 11.496], [0.883, 0.786, 17.715], [10.395, 8.528, 16.278], [0.465, 3.741, 12.504], [0.932, 0.808, 15.911], [7.058, 3.02, 14.205], [3.894, 8.547, 14.477], [4.357, 4.964, 15.579], [1.378, 2.478, 13.328], [10.181, 2.85, 9.976], [2.563, 0.49, 15.451], [8.195, 4.297, 14.26]]}, "structure_after_r2SCAN": {"cell_angstrom": [10.5, 10.5, 29.0], "elements": "O O Si O Si Si Si O O O O Si O O O O O O O Si O Si O Si O Si Si O O Si O Si O O O O O Si O O Si O Si Si O O Si O O O O Si Si O O O Si O Si O O O O O O O O Si O Si Si O O O O O Hf O O Hf Hf Hf O O Hf O O O O O Hf O O Hf Hf Hf Hf O O O O O Hf O Hf O O O Hf O O O O O O O Hf Hf Hf Hf Hf O Hf Hf O O O O O O Hf O O Hf O O O Hf O O Hf O O O O O O O Ti Ti O O O O Ti O Ti O Ge O Ge Ge O O Ge O O O", "tags": "101011100100100101101010100100100100001110111010000001001110011101100010112121111111211222211212121111211221211222221111112121111111211112211111111111111111111111111111", "positions_angstrom": [[7.56, 2.649, 10.328], [4.858, 1.587, 7.49], [5.05, 6.972, 9.335], [4.294, 5.002, 6.569], [10.435, 9.51, 10.444], [2.518, 0.435, 11.0], [5.873, 6.096, 15.648], [9.667, 4.363, 5.973], [8.791, 8.791, 8.117], [3.396, 1.195, 9.838], [9.619, 6.216, 7.637], [8.195, 3.984, 6.594], [4.225, 6.452, 10.597], [8.882, 0.385, 5.022], [7.023, 5.058, 6.238], [1.48, 9.937, 10.268], [2.601, 3.229, 5.757], [2.136, 6.401, 12.818], [10.022, 9.516, 12.008], [2.325, 1.642, 5.858], [5.775, 3.764, 13.511], [7.65, 1.052, 5.868], [6.005, 0.723, 17.961], [9.894, 7.629, 8.373], [5.612, 8.72, 12.492], [5.708, 5.776, 6.826], [1.197, 8.036, 6.097], [1.685, 1.414, 11.959], [0.794, 8.129, 7.695], [0.125, 5.529, 6.543], [6.986, 10.296, 10.959], [8.999, 10.402, 8.122], [2.305, 1.253, 7.461], [8.519, 1.167, 17.628], [0.942, 1.291, 5.115], [7.701, 0.554, 7.42], [5.988, 5.991, 8.413], [3.509, 1.893, 8.368], [7.951, 7.897, 11.682], [1.407, 5.114, 10.306], [4.491, 3.145, 12.76], [0.524, 9.231, 5.245], [6.662, 8.748, 11.198], [4.31, 9.533, 13.233], [3.397, 9.988, 12.016], [8.339, 3.732, 8.191], [0.967, 6.592, 13.929], [3.242, 3.494, 8.377], [4.696, 9.592, 6.934], [5.389, 7.23, 6.164], [7.774, 2.646, 5.815], [4.857, 0.524, 6.233], [4.173, 8.086, 6.842], [9.212, 4.797, 10.664], [3.883, 7.493, 8.335], [3.593, 0.827, 5.249], [8.775, 3.501, 9.718], [5.242, 0.094, 14.066], [0.234, 4.146, 10.876], [1.544, 5.079, 7.203], [6.196, 0.616, 5.334], [10.09, 7.187, 13.238], [3.247, 2.821, 13.765], [10.232, 7.94, 9.948], [0.556, 6.672, 5.476], [9.478, 0.099, 9.664], [5.095, 1.903, 11.889], [10.387, 0.167, 5.602], [2.803, 8.039, 5.981], [2.924, 4.26, 6.972], [9.133, 8.371, 12.718], [10.269, 0.291, 7.212], [7.918, 3.024, 19.456], [9.096, 1.021, 21.072], [6.61, 4.456, 22.099], [2.894, 6.026, 17.295], [2.336, 6.203, 23.076], [5.629, 6.274, 20.319], [7.727, 1.806, 13.041], [2.243, 6.082, 19.188], [4.704, 0.523, 16.154], [6.85, 2.553, 17.694], [3.277, 0.988, 19.402], [8.981, 7.885, 21.079], [10.021, 0.954, 22.854], [10.639, 2.422, 19.311], [3.099, 2.761, 21.207], [6.609, 0.956, 22.106], [8.807, 2.704, 23.2], [3.665, 7.954, 23.037], [7.498, 6.209, 21.481], [9.548, 9.339, 17.515], [7.254, 5.67, 16.408], [2.336, 9.7, 23.079], [4.496, 8.01, 21.179], [7.499, 2.705, 21.481], [2.15, 2.745, 19.172], [8.805, 6.198, 23.196], [8.164, 5.974, 19.435], [7.439, 7.966, 18.192], [6.381, 9.55, 15.97], [10.736, 6.475, 18.914], [10.022, 4.454, 22.841], [3.85, 9.534, 17.262], [9.3, 5.266, 15.702], [3.661, 0.952, 23.027], [0.584, 2.696, 22.137], [3.324, 7.891, 19.388], [7.499, 9.706, 21.484], [9.009, 4.47, 21.175], [3.172, 6.158, 21.206], [8.804, 9.7, 23.207], [0.583, 6.202, 22.14], [0.583, 9.7, 22.149], [6.608, 7.956, 22.108], [1.296, 4.449, 23.914], [4.554, 4.384, 21.169], [4.54, 0.937, 21.166], [7.481, 9.908, 17.607], [9.73, 4.327, 19.245], [6.446, 6.234, 18.357], [5.823, 4.341, 18.056], [10.021, 7.954, 22.849], [9.375, 7.901, 19.061], [3.663, 4.456, 23.026], [1.2, 4.46, 19.862], [7.12, 2.421, 15.725], [3.088, 9.664, 21.193], [9.395, 4.187, 17.306], [0.502, 9.468, 19.563], [3.257, 7.804, 16.292], [5.54, 9.691, 20.603], [1.295, 0.954, 23.923], [9.86, 0.621, 19.032], [8.266, 9.038, 13.942], [4.739, 2.454, 16.771], [3.772, 4.126, 11.697], [2.335, 2.701, 23.074], [1.294, 7.949, 23.921], [8.193, 9.833, 19.578], [2.426, 9.686, 18.913], [5.236, 7.109, 16.822], [3.619, 4.402, 19.23], [5.528, 2.662, 20.629], [0.569, 5.284, 14.756], [2.38, 3.33, 17.302], [6.348, 6.994, 14.397], [9.588, 7.202, 16.209], [6.537, 8.795, 14.342], [2.826, 5.586, 11.346], [10.748, 10.026, 15.263], [6.018, 8.143, 9.874], [0.688, 2.146, 14.746], [1.512, 7.688, 15.029], [4.001, 4.147, 17.132], [1.598, 8.46, 17.349], [6.834, 1.513, 11.525], [1.189, 0.775, 17.648], [10.69, 8.557, 16.225], [0.682, 3.788, 12.401], [1.245, 0.859, 15.852], [7.288, 3.105, 14.15], [3.982, 8.486, 14.432], [4.683, 5.018, 15.547], [1.571, 2.549, 13.29], [10.314, 2.878, 9.887], [2.892, 0.621, 15.381], [8.404, 4.4, 14.163]]}, "run_times": ["melt and quench of 2 cells with the learned potential PET-MAD, 64 runs (168 atoms): 2,103 to 5,665 s each on 4 vCPUs (AMD EPYC, Intel Xeon).", "r²SCAN relaxation, 126 runs (168 atoms): 106 to 608 s each on 16 vCPUs (AMD EPYC, Intel Xeon).", "HSE06 single point, 4 runs (168 atoms): 455 to 755 s each on 16 vCPUs (AMD EPYC)."]}